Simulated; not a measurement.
{"formula": "Ba2DySbO6", "space_group": "Fm-3m", "property": "Mössbauer parameters", "of": {"nucleus": "121Sb"}, "method": {"name": "r²SCAN", "program": "our DFT code", "known_error": "In our tests its isomer shifts missed 16 measured ones by 0.5 mm/s on average, and its quadrupole couplings missed 83 measured ones of various elements, three of them Sb's, by 10% in the median."}, "notes": ["The parameters are for atoms at rest. Velocities are for the γ ray of 37.13 keV.", "The isomer shift is against InSb, from the density at the nucleus by a straight line that is fitted to the measured shifts of 16 sites. In our tests that line put InSb itself at +0.47 mm/s, and not at zero. How well it ranks similar crystals hasn't been tested. Any hyperfine field from the 4f moments of Dy is left out.", "The values leave out spin–orbit coupling.", "The remaining notes are on the crystal's structure and ground state.", "Dy is calculated as trivalent, with its 4f electrons held in the core, so their moment and levels are left out. Its PAW file is pslibrary's, regenerated with an added f projector that was set by agreement with VASP.", "The gap in r²SCAN is usually too narrow, but the 4f levels that are left out, above all Pr's and Tb's, can really lie inside a wide gap, and make the real one narrower still.", "The ground state's values with spin–orbit coupling are our DFT code's without it, plus the changes that VASP finds in r²SCAN, since our DFT code can't add it with our PAW files that hold 4f electrons in the core."], "values": {"sites": {"Sb": {"isomer_shift_mm_per_s": 8.4, "quadrupole_coupling_mm_per_s": 0}}}, "structure": {"cell": {"a": 8.434}, "sites": [["Ba", "8c", 0.25, 0.25, 0.25], ["Dy", "4a", 0, 0, 0], ["Sb", "4b", 0.5, 0.5, 0.5], ["O", "24e", 0.2639, 0, 0]], "relaxed_in": "r²SCAN", "starting_structure": "a measured one from the Crystallography Open Database"}, "ground_state": {"method": "r²SCAN", "program": "our DFT code", "energy_above_hull_meV_per_atom": 0, "magnetic_order_without_4f_moments": "none"}, "notes_on_the_results": {"notes": ["By Löwdin's projections, Sb's valence shell holds 0.94 s and 1.80 p electrons. These counts move charge from anions to cations, so they compare only between sites with like neighbours, and to about 0.03 electron. In a few test crystals an s electron was worth about −19 mm/s of shift, and a p electron +1."]}, "run_times": {"this_property": ["Our DFT code, r²SCAN single point with electric field gradients (10 atoms, 7×7×7 k-mesh): 5 s on 4 vCPUs (AMD EPYC).", "Our DFT code, r²SCAN single point (10 atoms, 7×7×7 k-mesh): 6 s on 4 vCPUs (AMD EPYC).", "Together these used 44 vCPU-seconds."]}}